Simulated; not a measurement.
{"conductor": "NiAl (CsCl type)", "boundary": "Σ5 (210)[001] symmetric tilt boundary", "disorientation_deg": 36.9, "guest": "P in place of Al", "series": ["The resistance that guests add to the Σ5 (210)[001] symmetric tilt boundary of NiAl (CsCl type)", "The resistance that P adds to conductors' grain boundaries"], "method": "Landauer transmission at zero bias between two semi-infinite perfect crystals, from plane-wave PAW DFT in our DFT code, in r²SCAN, PBEsol and LAK (the meta-GGA of Lebeda, Aschebrock and Kümmel), all on one structure. The junction's potential comes from a slab of 78 atoms, with about 15 Å or more of each crystal, k-points that span 38 Å or more, a Gaussian smearing of 0.1 eV and no search for lower electronic states. Each crystal's potential comes from a bulk run of its own. The plane waves fade out smoothly around 480 eV in r²SCAN, 360 eV in PBEsol and 570 eV in LAK. The conductance per area, G, is averaged over the electrons' energies at 300 K, with the atoms at rest, and is summed over 1,032 inequivalent k-points in r²SCAN, which the program refined. With G₁ and G₂ the perfect crystals' ballistic conductances, the specific resistance is 1/G − (1/G₁ + 1/G₂)/2, a formula that takes the arriving electrons' directions to be randomised. 1 fΩ m² is 10⁻¹⁵ Ω m². Those sizes and methods are of the cell with 5.45 guests per nm². The clean boundary has the same cutoffs, in its own repeat.", "structure_found_by": "The clean boundary is flat, ordered and at 0 K. 932 trials on interatomic potentials, ranked by the learned potential PET-MAD, proposed its forms, at the crystal's own composition. r²SCAN relaxed the best in a periodic bicrystal, whose boundaries are about 14 Å apart, and this is the lowest that ended soundly, or the simplest that ties with it. It was then set between two perfect crystals at r²SCAN's lattice, which were held at the offset of that bicrystal's grains, and r²SCAN relaxed the 21 Å between them again, in a slab with about 7 Å or more of each. At 1.36 guests per nm², a learned potential proposed the guest's sites, r²SCAN relaxed 6 of them, and the lowest sound one was taken. Each denser cell starts from that site in a smaller repeat, with no new search, so it needn't be the lowest form at its coverage, and whether it would form wasn't calculated. Every cell was relaxed as a bicrystal with guests at one of its two boundaries, whose grains could part and slide, and then between perfect crystals as the clean one was. The guests are an ordered array, and not a random one. The dilute guest had no moment over 0.1 μB, so no cell has spin.", "tests": "On 15 ordered grain boundaries in 11 conductors, 25 Å of each crystal in the slab changed the resistance by at most 0.5%. Relaxing a region about 10 Å thicker around each of those boundaries changed its resistance by at most 2%. As a second code, SIESTA with TBtrans repeated 200 of our smaller ordered boundaries in PBEsol, on the same structures and by the same formula. Of those, 95 had a guest, and 183 were drawn at random. It gave no result on 2 more. Our DFT code's whole resistance differed from SIESTA's by a median 1.3%, and by at most 20%. In seven null tests, in which the guest was the host's own atom in a shaken supercell, the resistance came within 1.5% of the clean boundary's, and our margin for a real change is twice that. Without the refined run, what the guests add in the main method moved by a median 0.2% of the clean boundary's resistance, and by at most 3%, in 51 cells of 19 cases. A null test at copper's coherent twin was then 3.6% off, so without that run the margin is 7% at a boundary that reflects under a tenth.", "lab_check": "We found no usable measurement of what a known amount of an impurity adds to a boundary's resistance. On elemental metals' clean boundaries this method missed its lab check, as in earlier studies, since real polycrystals resisted up to several times as much.", "the_dilute_site": {"about": "In r²SCAN, PBEsol and RPBE, on r²SCAN's structures, scaled to each method's lattice, at a fixed length and at 0 K. A negative energy favours the boundary over the guest's lowest such site in the bulk. In 20 tests, twice the area moved such an energy by about 0.04 eV on average (3 to 6% of the mean size), and by 0.2 eV at most. The lab check above isn't of these energies.", "sort": "in place of Al", "distance_from_the_boundary's_plane_A": 0.87, "segregation_energy_eV": {"r²SCAN": -1.06, "PBEsol": -0.91, "RPBE": -0.95}}, "by_coverage": [{"guests_per_nm2": 1.36, "guests'_spacing_along_their_rows_and_between_those_A": [8.6, 8.6], "doubts": ["Some of these results are doubtful; see the notes after them."], "results": {"r²SCAN": {"specific_resistance_fOhm_m2": 0.836, "conductance_per_fOhm_m2": 0.5497, "perfect_crystal's_ballistic_conductance_per_fOhm_m2": 1.02, "percent_of_channels_reflected": 45.9, "program's_estimate_of_the_k_sum's_error_in_the_conductance_percent": 0.8}, "PBEsol": {"specific_resistance_fOhm_m2": 0.802, "conductance_per_fOhm_m2": 0.5616, "perfect_crystal's_ballistic_conductance_per_fOhm_m2": 1.02, "percent_of_channels_reflected": 45.1, "program's_estimate_of_the_k_sum's_error_in_the_conductance_percent": 0.8}, "LAK": {"specific_resistance_fOhm_m2": 0.872, "conductance_per_fOhm_m2": 0.5382, "perfect_crystal's_ballistic_conductance_per_fOhm_m2": 1.01, "percent_of_channels_reflected": 46.9, "program's_estimate_of_the_k_sum's_error_in_the_conductance_percent": 0.8}}, "clean_boundary's_specific_resistance_fOhm_m2": {"r²SCAN": 0.817, "PBEsol": 0.783, "LAK": 0.851}, "added_resistance_fOhm_m2": {"r²SCAN": 0.019, "PBEsol": 0.019, "LAK": 0.02}, "added_as_percent_of_the_clean": {"r²SCAN": 2, "PBEsol": 2, "LAK": 2}, "agreement": "The change is within our margin of 3% in every method.", "in_r²SCAN": {"guest's_neighbours_within_1.25_times_its_shortest_bonds_A": {"Ni": [2.25, 2.25, 2.28, 2.33, 2.33, 2.45], "Al": [2.77]}, "widening_over_the_clean_boundary_A": -0.03, "grains'_slide_from_the_start_A": 0.0, "largest_change_in_a_distance_under_3.5_A_from_the_start_A": 0.01, "guest's_Bader_charge_e": -0.6}, "notes_on_the_results": {"doubts": ["In r²SCAN and PBEsol and LAK this cell or the clean one lacks the second, refined self-consistent run, so their difference is less sure."]}}, {"guests_per_nm2": 2.73, "guests'_spacing_along_their_rows_and_between_those_A": [5.7, 6.4], "doubts": ["Some of these results are doubtful; see the notes after them."], "results": {"r²SCAN": {"specific_resistance_fOhm_m2": 0.847, "conductance_per_fOhm_m2": 0.5463, "perfect_crystal's_ballistic_conductance_per_fOhm_m2": 1.02, "percent_of_channels_reflected": 46.3, "program's_estimate_of_the_k_sum's_error_in_the_conductance_percent": 0.7}, "PBEsol": {"specific_resistance_fOhm_m2": 0.816, "conductance_per_fOhm_m2": 0.5573, "perfect_crystal's_ballistic_conductance_per_fOhm_m2": 1.02, "percent_of_channels_reflected": 45.5, "program's_estimate_of_the_k_sum's_error_in_the_conductance_percent": 0.7}, "LAK": {"specific_resistance_fOhm_m2": 0.887, "conductance_per_fOhm_m2": 0.5336, "perfect_crystal's_ballistic_conductance_per_fOhm_m2": 1.01, "percent_of_channels_reflected": 47.4, "program's_estimate_of_the_k_sum's_error_in_the_conductance_percent": 0.7}}, "clean_boundary's_specific_resistance_fOhm_m2": {"r²SCAN": 0.817, "PBEsol": 0.783, "LAK": 0.851}, "added_resistance_fOhm_m2": {"r²SCAN": 0.03, "PBEsol": 0.033, "LAK": 0.036}, "added_as_percent_of_the_clean": {"r²SCAN": 4, "PBEsol": 4, "LAK": 4}, "agreement": "All 3 methods with a value have it raise the resistance, by 4%.", "in_r²SCAN": {"guest's_neighbours_within_1.25_times_its_shortest_bonds_A": {"Ni": [2.25, 2.25, 2.27, 2.33, 2.33, 2.45], "Al": [2.8]}, "widening_over_the_clean_boundary_A": -0.06, "grains'_slide_from_the_start_A": 0.01, "largest_change_in_a_distance_under_3.5_A_from_the_start_A": 0.1, "guest's_Bader_charge_e": -0.6}, "notes_on_the_results": {"doubts": ["In r²SCAN and PBEsol and LAK this cell or the clean one lacks the second, refined self-consistent run, so their difference is less sure."]}}, {"guests_per_nm2": 5.45, "guests'_spacing_along_their_rows_and_between_those_A": [2.9, 6.4], "doubts": ["Some of these results are doubtful; see the notes after them."], "results": {"r²SCAN": {"specific_resistance_fOhm_m2": 0.968, "conductance_per_fOhm_m2": 0.5126, "perfect_crystal's_ballistic_conductance_per_fOhm_m2": 1.02, "percent_of_channels_reflected": 49.6, "program's_estimate_of_the_k_sum's_error_in_the_conductance_percent": 0.6}, "PBEsol": {"specific_resistance_fOhm_m2": 0.927, "conductance_per_fOhm_m2": 0.5247, "perfect_crystal's_ballistic_conductance_per_fOhm_m2": 1.02, "percent_of_channels_reflected": 48.7, "program's_estimate_of_the_k_sum's_error_in_the_conductance_percent": 0.6}, "LAK": {"specific_resistance_fOhm_m2": 1.02, "conductance_per_fOhm_m2": 0.4988, "perfect_crystal's_ballistic_conductance_per_fOhm_m2": 1.01, "percent_of_channels_reflected": 50.8, "program's_estimate_of_the_k_sum's_error_in_the_conductance_percent": 0.6}}, "clean_boundary's_specific_resistance_fOhm_m2": {"r²SCAN": 0.817, "PBEsol": 0.783, "LAK": 0.851}, "added_resistance_fOhm_m2": {"r²SCAN": 0.151, "PBEsol": 0.144, "LAK": 0.168}, "added_as_percent_of_the_clean": {"r²SCAN": 18, "PBEsol": 18, "LAK": 20}, "agreement": "All 3 methods with a value have it raise the resistance, by 18% to 20%.", "in_r²SCAN": {"guest's_neighbours_within_1.25_times_its_shortest_bonds_A": {"Ni": [2.21, 2.24, 2.24, 2.3, 2.3, 2.44]}, "widening_over_the_clean_boundary_A": -0.14, "grains'_slide_from_the_start_A": 0.13, "largest_change_in_a_distance_under_3.5_A_from_the_start_A": 0.21, "guest's_Bader_charge_e": -0.39}, "notes_on_the_results": {"doubts": ["In r²SCAN and PBEsol and LAK this cell or the clean one lacks the second, refined self-consistent run, so their difference is less sure."]}}], "the_boundary": {"about": "In r²SCAN, for the clean boundary in the periodic bicrystal. A bond joins unlike atoms within 3.1 Å. An atom is disturbed if its neighbours lie, as a root mean square, over a tenth of the shortest bond from their places in either grain.", "lattice_constants_A": [2.864, 2.864, 2.864], "energy_J_m2": 1.189, "excess_volume_A3_per_A2": 0.34, "repeat's_area_A2": 18.3, "the_boundary's_plane_is": "no mirror or glide plane", "disturbed_atoms_per_nm2": 43.6, "net_bonds_missing_per_nm2": 27.3, "shortest_distances_A": {"bicrystal": {"Al–Al": 2.8, "Al–Ni": 2.37, "Ni–Ni": 2.48}, "bulk": {"Al–Al": 2.86, "Al–Ni": 2.48, "Ni–Ni": 2.86}}}, "structure_at_5.45_guests_per_nm2": {"guest's_place_among_the_atoms_between_counted_from_0": 16, "repeat_in_the_plane_A": [[2.8638, 0.0, 0.0], [0.0, 6.4036, 0.0]], "lower_crystal": {"fills_the_heights_below_A": 4.274, "vectors_A": [[2.8638, 0.0, 0.0], [0.0, 6.4036, 0.0], [0.0, -2.5614, 1.2807]], "atoms_A": [["Ni", -0.717, 4.901, 5.235], ["Al", 0.715, 4.261, 7.156]]}, "atoms_between_A": [["Al", 0.715, 2.979, 4.594], ["Ni", 2.147, 4.897, 5.229], ["Al", 0.715, 0.415, 5.881], ["Ni", 2.147, 2.339, 6.504], ["Al", 0.715, 4.264, 7.163], ["Ni", 2.147, 6.185, 7.811], ["Al", 0.715, 1.716, 8.427], ["Ni", 2.147, 3.644, 9.102], ["Al", 0.715, 5.547, 9.733], ["Ni", 2.147, 1.091, 10.339], ["Al", 0.715, 2.982, 11.015], ["Ni", 2.147, 4.869, 11.686], ["Al", 0.715, 0.418, 12.214], ["Ni", 2.147, 2.312, 12.929], ["Al", 0.715, 4.23, 13.651], ["Ni", 2.147, 6.168, 14.023], ["P", 2.147, 1.955, 15.105], ["Ni", 0.715, 0.45, 15.934], ["Al", 2.147, 4.86, 16.206], ["Ni", 0.715, 2.873, 16.652], ["Al", 2.147, 0.978, 17.754], ["Ni", 0.715, 5.408, 18.201], ["Al", 2.147, 3.514, 18.792], ["Ni", 0.715, 1.651, 19.599], ["Al", 2.147, 6.078, 20.161], ["Ni", 0.715, 4.162, 20.736], ["Al", 2.147, 2.259, 21.479], ["Ni", 0.715, 0.309, 22.087], ["Al", 2.147, 4.795, 22.705], ["Ni", 0.715, 2.888, 23.391], ["Al", 2.147, 0.961, 24.007], ["Ni", 0.715, 5.449, 24.64]], "upper_crystal": {"fills_the_heights_above_A": 24.968, "vectors_A": [[-2.8638, 0.0, 0.0], [0.0, -6.4036, 0.0], [0.0, 2.5614, 1.2807]], "atoms_A": [["Ni", 3.579, 1.611, 19.525], ["Al", 2.147, 2.251, 21.446]]}}, "run_times": ["r²SCAN relaxation between two leads, in our DFT code (54 atoms): 8 s on one H200.", "r²SCAN relaxation of a bicrystal and its third vector, in our DFT code (176 atoms): 12 s on one H100.", "r²SCAN relaxation of a bicrystal and its third vector, in our DFT code, 3 runs (88 to 176 atoms): 36 to 67 s each on 32 vCPUs (AMD EPYC, AMD EPYC 9755, Intel Xeon).", "r²SCAN relaxation between two leads, in our DFT code, 3 runs (54 to 216 atoms): 10 to 22 s each on one H100.", "r²SCAN transmission in our DFT code, 3 runs (78 to 312 atoms): 57 to 277 s each on one H100.", "PBEsol transmission in our DFT code, 3 runs (78 to 312 atoms): 47 to 259 s each on one H100.", "LAK transmission in our DFT code, 4 runs (78 to 312 atoms): 55 to 324 s each on one H100.", "r²SCAN transmission in our DFT code (78 atoms): 603 s on 32 vCPUs (AMD EPYC 9755).", "PBEsol transmission in our DFT code (78 atoms): 381 s on 32 vCPUs (Intel Xeon).", "r²SCAN relaxation of a bicrystal and its third vector, in our DFT code, 2 runs (44 atoms): 28 to 192 s each on 16 vCPUs (Intel Xeon, Intel Xeon 6975P-C)."]}